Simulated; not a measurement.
{"formula": "BaRh2BiSb", "space_group": "P2_1/m", "property": "orbital make-up of the electronic states", "method": {"name": "r²SCAN, with Löwdin's projections of the states", "program": "our DFT code", "known_error": "In our tests on 61 crystals, our DFT code and VASP agreed within 0.05 eV on a centre and 1 point on a share nine times in ten, but another choice of orbitals often changes a share by 10 to 60% of itself, and typically moves a centre by 0.1 eV, or by 0.3 for an early metal's d and 0.7 for a metal's p."}, "notes": ["Our DFT code projects the states on free atoms' orbitals, made orthogonal by Löwdin's method, and our own script averages over energy, so counts and shares are approximate.", "A shell's centre is the mean energy of the middle 80% of its filled states, over all its element's atoms, and its marks are the means around their 10% and 90% points. Its count includes its share of the bonds, so a formally empty shell has one too.", "Energies are from the Fermi level, and states are counted down to −12 eV, or −17 for Ba 5p, Bi 6s, Bi 6p, Sb 5s and Sb 5p. A shell may have gaps between its marks, so its centre is a mean and needn't be a level. Weight in a distant band can pull a mark far out, and the centre too.", "Densities of states are of both spins, and are converged to about 5%, except beside narrow peaks and in dips. Those at the Fermi level are averaged over about 0.1 eV, so beside a steep edge they take in its tail.", "The rest of the states lies in shells that aren't named, such as most elements' outer s, or in no orbital, as between the atoms. Most metals' empty p shells aren't projected on, so their neighbours' counts and shares take in part of that weight.", "The empty d shell of Ba is projected on for the shares, and not for the counts.", "The d shell of Ba is wide enough to take in part of the neighbours' states, so its weight at the Fermi level can be too high.", "These states are calculated without spin–orbit coupling, which would split Ba 5p, Bi 6p and Sb 5p."], "values": {"filled_shells": {"Ba 5p": {"electrons_per_atom": 6.0, "centre_eV": -13.44, "lower_mark_eV": -13.7, "upper_mark_eV": -12.4}, "Rh 4d": {"electrons_per_atom": 8.6, "centre_eV": -2.15, "lower_mark_eV": -3.9, "upper_mark_eV": -0.8}, "Bi 6s": {"electrons_per_atom": 1.8, "centre_eV": -11.17, "lower_mark_eV": -12.8, "upper_mark_eV": -6.5}, "Bi 6p": {"electrons_per_atom": 3.4, "centre_eV": -3.16, "lower_mark_eV": -6.1, "upper_mark_eV": -0.6}, "Sb 5s": {"electrons_per_atom": 1.6, "centre_eV": -9.9, "lower_mark_eV": -10.5, "upper_mark_eV": -6.9}, "Sb 5p": {"electrons_per_atom": 3.6, "centre_eV": -3.51, "lower_mark_eV": -4.8, "upper_mark_eV": -0.8}}, "states_at_the_fermi_level_per_eV_per_atom": 0.59, "mean_states_per_eV_per_atom_in_ranges_from_the_fermi_level": {"−1.5 to 0 eV": 0.81, "−0.3 to 0 eV": 0.65, "0 to 0.3 eV": 0.58, "0 to 1.5 eV": 0.49}, "shares_at_the_fermi_level_percent": {"Rh 4d": 47, "Sb 5p": 16, "Bi 6p": 14, "Ba 5d": 14, "Sb 5s": 1, "Bi 6s": 1, "the rest": 6}, "states_at_the_fermi_level_per_eV_per_atom_of_its_element": {"Ba 5d": 0.42, "Rh 4d": 0.69, "Bi 6s": 0.039, "Bi 6p": 0.42, "Sb 5s": 0.041, "Sb 5p": 0.49}}, "structure": {"cell": {"a": 4.81, "b": 4.762, "c": 10.533, "beta": 91.28}, "sites": [["Ba", "2e", 0.2435, 0.25, 0.2423], ["Rh", "2e", 0.2596, 0.25, 0.6349], ["Rh", "2e", 0.796, 0.25, 0.0042], ["Bi", "2e", 0.7522, 0.25, 0.5004], ["Sb", "2e", 0.277, 0.25, 0.8869]], "relaxed_in": "r²SCAN", "starting_structure": "a calculated one from the Open Quantum Materials Database"}, "ground_state": {"method": "r²SCAN", "program": "our DFT code", "energy_above_hull_meV_per_atom": 26, "magnetic_order": "none"}, "notes_on_the_results": {"notes": ["Within 1.5 eV of the Fermi level the density of states, per eV and atom and averaged over about 0.1 eV, is highest (1.40) at the lower end of that range. Within 1.5 eV of the Fermi level it is lowest (0.36) at +1.30 eV."]}, "run_times": {"this_property": ["Our DFT code, r²SCAN single point with density of states, 2 runs (10 atoms, 256 k-points, 1,372-point k-mesh for the density of states): 48 to 59 s each on 16 vCPUs (AMD EPYC).", "Of these, the runs added for the analysis of the shells (methods run: r²SCAN) used 13 vCPU-minutes.", "Of these, the runs added for the analysis of the Fermi level (methods run: r²SCAN) used 16 vCPU-minutes.", "A calculation may also rest on runs that weren't added for it."]}}